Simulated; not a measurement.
{"formula": "TiNb4", "space_group": "Fmmm", "property": "magnetic ground state among collinear orders", "method": {"name": "r²SCAN", "program": "dft", "known_error": "On metals with no moment on V to Ni or in an f shell in our tests, it told rightly whether a magnet has a net moment or is an antiferromagnet in 4 of 7, gave moments to 7 of 18 that have no magnetic order, and made weak magnets' moments several times too large. Its competing phases and elements may have used any of our builds. Put on one zero, their energies agreed within 0.13 meV per atom in nine of ten, but about one magnetic run in fifty ended in another state."}, "notes": ["The moments are spins alone, and a site's is that within a sphere whose radius is about 0.4 of its atom's shortest bond.", "r²SCAN can give a metal moments that are too large, or that the real one lacks, and can choose the wrong order."], "caution": "Some of these results are doubtful; see the notes after them.", "structure": {"cell": {"a": 3.314, "b": 4.542, "c": 23.775}, "sites": [["Ti", "4a", 0, 0, 0], ["Nb", "8i", 0, 0, 0.1996], ["Nb", "8i", 0, 0, 0.401]], "relaxed_in": "r²SCAN", "starting_structure": "a calculated one, made by putting other elements into a structure from the Materials Project or the Crystallography Open Database and relaxing it with the learned potential PET-OMat"}, "values": {"magnetic_order": "antiferromagnetic", "kind_of_order_is_decided_in_this_method": true, "net_moment_μB_per_formula_unit": 0.0, "site_moments_μB": {"Ti": [0.6, -0.6]}, "list_of_orders": [{"order": "parallel spins", "energy_meV_per_magnetic_atom": 0}, {"order": "spins opposed in none of the Ti–Ti pairs at 2.81 Å, none at 4.53 Å and all at 11.99 Å", "energy_meV_per_magnetic_atom": 0.2}, {"order": "the ground state's order (spins opposed in half of the Ti–Ti pairs at 2.81 Å, all at 4.53 Å and half at 11.99 Å)", "energy_meV_per_magnetic_atom": 4.3}, {"order": "spins opposed in half of the Ti–Ti pairs at 2.81 Å, none at 4.53 Å and half at 11.99 Å", "energy_meV_per_magnetic_atom": 6.1}]}, "ground_state": {"method": "r²SCAN", "program": "dft", "energy_above_hull_meV_per_atom": 16}, "notes_on_the_results": {"notes": ["By their coarse meshes of k-points, the list's energies can be several meV off.", "Spins are opposed in half of the Ti–Ti pairs at 2.81 Å and in all at 3.31 Å. The spins form alternating (111) layers, 2.7 Å apart.", "This is the lowest state found from nine collinear starts. The list's distances and energies, per Ti, are from rougher runs with fewer k-points, on the structure relaxed from parallel spins. With the two compared states relaxed and with the full k-points, this state lies 6.6 meV per Ti below parallel spins. The list leaves out the state without moments, which lies at +16.3.", "In its magnetic order, a distortion strains the crystal by up to 2.0%, which is averaged out in the structure that is given."]}}